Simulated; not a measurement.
{"fragment": "CH3C(C)CHCC", "formula": "C6H4", "covered_by": "O*, 12 in the cell, or 11.8 a nm²", "face": "Ru(0001)", "about": "Part of a network of reactions for the thermal atomic layer deposition of Ru on itself. The slab was cut from the crystal at rev-vdW-DF2's lattice (a = 2.711, c = 4.276 Å), and is 6.4 Å thick, with its lowest 50% of atoms held. In rev-vdW-DF2's tests of this slab with Cl, CO and an adatom, a finer k-mesh than the energies' moved an energy of adsorption by up to 0.01 eV (0.5%), a wider cell (where the site was the same) by 0.01 eV (0.6%), and more held layers by 0.07 eV (3.3%), where the percentages are of those energies' mean size.", "method": "Plane-wave PAW DFT in our DFT code. rev-vdW-DF2 made the structures and vibrations, from starts that learned potentials proposed, and r²SCAN+rVV10, optB88-vdW and RPBE are single points on those structures. optB88-vdW is close kin to rev-vdW-DF2, so their agreement shows little. RPBE has no dispersion, so it binds large fragments too weakly, to the slab and to each other. A star marks what is adsorbed. Energies are electronic, with no zero-point energy unless they say so. PET-MAD ran with D3 dispersion. The slab is Ru64, with its lowest 32 atoms held, in a cell of 1.02 nm² by 25 Å, with a dipole correction. Its k-mesh is 2×2 shifted for structures and 3×3 shifted for energies, which are extrapolated from a Gaussian smearing of 0.2 eV. Each energy had a search for lower electronic states. rev-vdW-DF2's also tested for a magnet, and the other methods have spin only where it found one. In a bond or a structure the slab's atoms are marked (s) and the layer's (l), and z is from the slab's highest atom under the layer alone. Atoms count as bonded within 1.22 times the sum of their covalent radii plus 0.1 Å, and hollows of different stacking aren't told apart. Wavenumbers are with the slab held still, so by the reduced mass the stretch of a bond to one of its atoms is too low, by up to about half where that atom is much the lighter. The layer is held still too, so the stretch of a heavy atom's bond to one of its light atoms can be several times too low. The layer's copies are spectators, and whatever the equation names is added to them. Every structure has that same count, which stay whole on the slab but are arranged anew, and its energy is taken against the layer alone, as its own search arranged it, which needn't be the lowest way. What is added can squeeze the spectators into the rest of a small cell, which can cost more than on a wide face at this coverage. Only a metal atom that is added, bare or in a complex, may bond to spectators, and not if one of its ligands is their like. Any other bond to one counts as another species, and so as another step. Whether such a layer would form, or last at a process's temperature, isn't tested here.", "the_layer_alone_in_rev-vdW-DF2": {"copies_by_their_bonds": {"O to 3 Ru": 12}}, "known_errors": ["Against 9 binding energies of H, O and small molecules on Ru, Rh and Ir, derived from measurements, the mean absolute error was 0.33 eV (29% of the mean size) in rev-vdW-DF2, 0.49 (43%) in r²SCAN+rVV10, 0.33 (29%) in optB88-vdW and 0.29 (25%) in RPBE. In rev-vdW-DF2, all of them were too strong. RPBE's error is mostly that of NH₃ and two alkanes, which it binds too weakly or not at all. In rev-vdW-DF2, 7 differences between them of over 0.2 eV (0.61 on average) were 25% off, and 100% had the right sign. So rev-vdW-DF2 missed our pass mark (0.2 eV and 25%, with differences under 50% off and 85% right in sign). Trends between faces are barely tested. No measured case had a halogen, a precursor or a large ligand, or was on Mo or a compound.", "That check is of clean faces. Among spectators only two values were checked, water's binding among O on Ru and CO's barrier to burning among O on Rh (with 0.44 of a layer, against the measured 0.5), and the mean absolute error was 0.18 eV (20% of the mean size) in rev-vdW-DF2, 0.33 (37%) in r²SCAN+rVV10, 0.18 (21%) in optB88-vdW and 0.27 (30%) in RPBE. These are too few for a pass.", "A lower arrangement may exist. A fragment that is no step's reactant has seldom had such a start.", "Of 161 random states and tops on covered faces, a search twice as long from another seed found one lower by over 0.1 eV for 29 (18%), by 1.12 eV at most, and only a higher one for 25. It found one for 1 of the 2 that had none.", "In 14 random cases with no spin in the narrower cells, VASP's r²SCAN+rVV10 gave the saddles' heights over their two ends within 0.008 eV of this program's on average (1.0% of their mean size), and 0.04 eV at worst."], "search": "The learned potential PET-MAD relaxed 56 starts, and then 32 changes to the lowest. Some were set aside, as a spectator rose out of contact with the slab (8 starts); it broke up (4 starts); it bonded to a spectator (2 starts). Another learned potential relaxed the lowest again. DFT relaxed 3 of the proposed structures.", "reaction": "6 CH4(g) → CH3C(C)CHCC* + 10 H2(g)", "its_energy_eV": {"covered": {"rev-vdW-DF2": 7.77, "r²SCAN+rVV10": 8.42, "optB88-vdW": 7.83, "RPBE": 9.93, "range": "2.16 eV, 25% of their mean size (0.65 eV without RPBE)", "signs": "agree"}, "clean": {"rev-vdW-DF2": 5.49, "r²SCAN+rVV10": 6.09, "optB88-vdW": 5.65, "RPBE": 7.53}}, "rise_from_the_clean_face_eV": {"rev-vdW-DF2": 2.28, "r²SCAN+rVV10": 2.34, "optB88-vdW": 2.18, "RPBE": 2.4, "range": "0.22 eV, 10% of their mean size (0.16 eV without RPBE)", "signs": "agree"}, "in_rev-vdW-DF2": {"bonded": "C to 3 Ru (×2); C to 1 Ru", "bonded_on_the_clean_face": "C to 3 Ru (×3); C to 1 Ru (×2)", "bonds_to_the_slab_Å": {"C1–Ru(s)": [2.02, 2.02, 2.16], "C2–Ru(s)": [2.26], "C6–Ru(s)": [2.01, 2.01, 2.01]}, "own_bonds_Å": {"C1–C2": 1.3, "C2–C3": 1.37, "C3–C5": 1.39, "C5–C6": 1.44, "C5–C7": 1.48}, "bader_charge_e": -0.48, "bader_charges_e": {"C1": -0.25, "C2": -0.28, "C3": 0.1, "C5": 0.07, "C6": -0.4, "C7": 0.02}, "work_function_eV": {"the_layer_alone": 6.48, "with_it": 5.12}, "wavenumbers_cm-1": "83 109 180 193 244 284 357 424 444 472 499 606 636 676 799 947 986 993 1040 1191 1281 1347 1398 1399 1459 1762 2936 2983 3043 3091", "to_the_nearest_spectators_Å": ["C6–O(l) 2.69", "C6–O(l) 2.69", "C6–O(l) 2.77"], "structure_Å": "C1 0.00 0.00 1.38; C2 0.00 -1.01 2.21; C3 0.00 -1.95 3.21; H4 0.00 -1.67 4.27; C5 0.00 -3.26 2.74; C6 0.00 -3.30 1.30; C7 0.01 -4.45 3.61; H8 0.90 -5.07 3.40; H9 -0.85 -5.10 3.39; H10 0.00 -4.17 4.67; Ru(s) 1.29 0.57 -0.06; Ru(s) 0.00 -1.71 0.06; Ru(s) -1.31 0.57 -0.05; Ru(s) -1.35 -4.10 0.03; Ru(s) 1.35 -4.10 0.03; O(l) -2.69 -3.29 1.25; O(l) 2.69 -3.29 1.25; O(l) -1.38 -5.70 1.22"}, "run_times": ["a search for a fragment's layers with the learned potential PET-MAD (82 atoms): 707 s on 16 vCPUs (AMD EPYC).", "anneals by molecular dynamics, and relaxations with a learned potential, and not DFT (76 atoms): 113 s on one shared H100.", "relaxations with a learned potential, and not DFT, 2 runs (76 to 86 atoms): 1 s each on one shared H100.", "rev-vdW-DF2 relaxation of a slab in our DFT code, 7 runs (76 to 86 atoms): 34 to 150 s each on 16 vCPUs (AMD EPYC).", "rev-vdW-DF2 single point on a slab in our DFT code, with a search for lower electronic states, 4 runs (76 to 86 atoms): 18 to 325 s each on 16 vCPUs (AMD EPYC).", "a search for a fragment's poses with the learned potential PET-MAD (74 atoms): 622 s on 16 vCPUs (AMD EPYC).", "a search for a fragment's poses among spectators with the learned potential PET-MAD (86 atoms): 205 s on 16 vCPUs (AMD EPYC).", "r²SCAN+rVV10 single point on a slab in our DFT code, with a search for lower electronic states, 2 runs (76 to 86 atoms): 155 to 180 s each on 16 vCPUs (AMD EPYC).", "optB88-vdW single point on a slab in our DFT code, with a search for lower electronic states, 2 runs (76 to 86 atoms): 57 to 89 s each on 16 vCPUs (AMD EPYC).", "RPBE single point on a slab in our DFT code, with a search for lower electronic states, 2 runs (76 to 86 atoms): 37 to 109 s each on 16 vCPUs (AMD EPYC, Intel Xeon).", "rev-vdW-DF2 force constants of an adsorbate by finite differences in our DFT code, 2 runs (86 atoms): 486 to 784 s each on 16 vCPUs (AMD EPYC, Intel Xeon)."]}